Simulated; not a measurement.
{"formula": "Nd3TaO7", "space_group": "C222_1", "property": "lattice thermal conductivity", "of": {"temperature_K": 600}, "method": {"name": "the phonons' Boltzmann equation with three-phonon, four-phonon and isotope scattering, and wave-like tunnelling between branches, on forces from r²SCAN", "program": "Our DFT code, phono3py 4.13 and FourPhonon 1.3, with our own scripts for the force constants", "known_error": "In our test of r²SCAN near 300 K on 7 crystals with such strongly damped phonons, it was typically a factor of 1.4 from the measured value, and mostly too low."}, "notes": ["The conductivity is a mean over directions, for the perfect lattice as it is at 0 K, whether or not that survives to this temperature.", "The force constants were fitted to the forces in 70 randomly displaced supercells, with Born charges found by perturbation theory in our DFT code with r²SCAN.", "The strongest bonds set the cubic forces' share, which says little of a loosely held atom.", "The carriers' medians are weighted by the heat that each mode carries, and that of the free path needn't be the product of the other two. These medians follow whichever modes still carry the heat, so more scattering can raise them.", "Branches are counted from the lowest at each wavevector.", "The phonons' mesh has 250 wavevectors, and a listed mode's share of the heat is that of all its equivalent wavevectors together. The modes nearest Γ also stand for the longer waves that the mesh misses, so their shares, and those of the lowest frequencies, depend on the mesh. The four-phonon rates are sampled at random, so the lifetime and share of a mode that is scattered mostly that way can be far off.", "Tunnelling between branches is in the conductivity, and is left out of the shares of the heat and of the medians.", "The 4f levels of Nd, which scatter phonons and hold heat in a real crystal, are left out.", "An element's sites are numbered in the order in which the structure lists them.", "Wavevectors q are in the reciprocal axes of the conventional cell.", "Our tests of these vibrations against measurement had no crystal with a partly filled 4f shell in the core.", "The values leave out spin–orbit coupling.", "The remaining notes are on the crystal's structure and ground state.", "Nd is calculated as trivalent, with its 4f electrons held in the core, so their moment and levels are left out. Its PAW file is pslibrary's, regenerated with an added f projector that was set by agreement with VASP.", "The gap in r²SCAN is usually too narrow, but the 4f levels that are left out, above all Pr's and Tb's, can really lie inside a wide gap, and make the real one narrower still.", "With spin–orbit coupling a gap in r²SCAN is usually too narrow, so it needn't be nearer the real one than the gap without.", "The ground state's values with spin–orbit coupling are our DFT code's without it, plus the changes that VASP finds in r²SCAN, since our DFT code can't add it with our PAW files that hold 4f electrons in the core."], "caution": "Some of these results are doubtful; see the notes after them.", "structure": {"cell": {"a": 7.766, "b": 10.863, "c": 7.665}, "sites": [["Nd", "4a", -0.0335, 0, 0], ["Nd", "8c", 0.2326, 0.2689, 0.2588], ["Ta", "4a", 0.4985, 0, 0], ["O", "4b", 0, 0.1368, 0.25], ["O", "4b", 0, 0.442, 0.25], ["O", "4b", 0, 0.8704, 0.25], ["O", "8c", 0.1735, 0.3744, 0.5396], ["O", "8c", 0.1988, 0.3796, 0.9778]], "relaxed_in": "r²SCAN", "starting_structure": "a measured one from the Crystallography Open Database"}, "values": {"conductivity_W_per_m_K": 1.9, "conductivity_by_axis_W_per_m_K": {"a": 1.4, "b": 1.6, "c": 2.5}, "isotopically_pure_conductivity_W_per_m_K": 1.9, "conductivity_in_100_nm_grains_W_per_m_K": 1.6, "conductivity_by_axis_within_one_100_nm_grain_W_per_m_K": {"a": 1.3, "b": 1.4, "c": 2.1}, "frequency_below_which_heat_is_carried_in_100_nm_grains_cm-1": {"50%": 59, "90%": 281}, "percent_of_heat_by_the_lowest_three_branches_in_100_nm_grains": 62, "lattice_thermal_diffusivity_mm2_per_s": 0.7, "isochoric_heat_capacity_MJ_per_m3_K": 2.65, "heat_carriers": {"median_free_path_nm": 14, "median_speed_km_per_s": 2.8, "median_lifetime_ps": 5.3, "percent_of_heat_capacity_that_carries_half_the_heat": 0.36}, "frequency_below_which_heat_is_carried_cm-1": {"50%": 51, "90%": 197}, "percent_of_heat_by_frequency_cm-1": {"0 to 50": 49, "50 to 100": 28, "100 to 150": 10, "150 to 200": 4, "200 to 250": 2, "250 to 300": 1, "300 to 350": 1, "350 to 400": 1, "over 400": 5}, "percent_of_heat_by_branch": {"1": 21, "2": 33, "3": 16, "4": 2, "5": 1, "6": 2, "7 to 66": 26}, "modes_that_carry_the_most_heat": [{"branch": 3, "at": "q = (0, 0, 1/5)", "equivalent_wavevectors": 2, "frequency_cm-1": 54, "speed_km_per_s": 6.0, "lifetime_ps": 8.8, "percent_of_heat": 6.2}, {"branch": 1, "at": "q = (0, 0, 1/5)", "equivalent_wavevectors": 2, "frequency_cm-1": 27, "speed_km_per_s": 3.0, "lifetime_ps": 34, "percent_of_heat": 6.1}, {"branch": 2, "at": "q = (0, 1/5, 1/5)", "equivalent_wavevectors": 4, "frequency_cm-1": 34, "speed_km_per_s": 3.0, "lifetime_ps": 18, "percent_of_heat": 4.7}, {"branch": 2, "at": "q = (1/5, 0, 0)", "equivalent_wavevectors": 2, "frequency_cm-1": 28, "speed_km_per_s": 2.9, "lifetime_ps": 27, "percent_of_heat": 4.5}, {"branch": 2, "at": "q = (1/5, 1/5, 0)", "equivalent_wavevectors": 4, "frequency_cm-1": 34, "speed_km_per_s": 2.8, "lifetime_ps": 17, "percent_of_heat": 4.1}, {"branch": 2, "at": "q = (0, 0, 1/5)", "equivalent_wavevectors": 2, "frequency_cm-1": 32, "speed_km_per_s": 3.5, "lifetime_ps": 15, "percent_of_heat": 3.6}, {"branch": 1, "at": "q = (0, 1/5, 1/5)", "equivalent_wavevectors": 4, "frequency_cm-1": 32, "speed_km_per_s": 2.8, "lifetime_ps": 12, "percent_of_heat": 3.0}, {"branch": 2, "at": "q = (1/5, 1/5, 1/5)", "equivalent_wavevectors": 8, "frequency_cm-1": 42, "speed_km_per_s": 2.7, "lifetime_ps": 7.6, "percent_of_heat": 2.9}], "heat_capacity_weighted_anharmonic_linewidth_percent_of_frequency": 7.2, "cubic_forces_at_classical_thermal_displacements_percent_of_harmonic": 21, "four_phonon_percent_of_heat_carrying_phonons_scattering": 21, "tunnelling_percent_of_conductivity": 40}, "ground_state": {"method": "r²SCAN", "program": "our DFT code", "energy_above_hull_meV_per_atom": 0, "magnetic_order_without_4f_moments": "none"}, "notes_on_the_results": {"notes": ["The conductivity would be 19% higher without four-phonon scattering, and unchanged in the relaxation-time approximation.", "Our own correction for the longest sound waves, which phono3py's mesh samples poorly, gives 12% of the conductivity.", "The grains' walls are taken to scatter every phonon. The conductivity in grains includes 0.75 W/(m K) of tunnelling, which was calculated again with the walls' scattering added to the modes' widths. The values by axis within one grain include tunnelling.", "Tunnelling isn't calculated again for the mean values without four-phonon scattering and with one isotope of each element, but is held at 0.75 W/(m K).", "By the fitted force constants, the lowest optical mode at Γ is 75 cm⁻¹, with 62% of its kinetic energy on Nd (46% on Nd1 and 15% on Nd2), 20% on O (15% on O4) and 19% on Ta; and the lowest mode of the waves that double the cell, at q = (1/2, 1/2, 0), is 43 cm⁻¹, with 69% of its kinetic energy on Nd (49% on Nd1 and 20% on Nd2), 16% on Ta and 15% on O. A mode can be low because its atoms are heavy, so these shares needn't show which atom is held most loosely.", "At 600 K its phonons are strongly damped. Heat then also shifts their frequencies, which is left out, and can change the value by a third or more.", "A separate calculation of its harmonic spectrum, by frozen waves, found no imaginary mode at its own wavevectors.", "The remaining notes are on the crystal's structure and ground state.", "The ground state's band edges weren't searched for again with spin–orbit coupling, so its gap with that may be too wide."]}, "run_times": {"this_property": ["Drawing of randomly displaced supercells: 2 s on 4 vCPUs (AMD EPYC).", "Our DFT code, r²SCAN single point, 62 runs: from 10 s (88 atoms, 4 k-points) to 57 s (110 atoms, 4 k-points) on 16 vCPUs, summing to 21 min.", "Our DFT code, r²SCAN single point, 12 runs: from 26 s (66 atoms, 4 k-points) to 45 s (88 atoms, 2 k-points) on 4 vCPUs, summing to 7.4 min.", "Our DFT code, r²SCAN DFPT permittivity and Born charges with their ground state (22 atoms, 36 k-points, 144-point k-mesh for the field's response in a reduced basis): 2.8 min on 16 vCPUs (AMD EPYC).", "phono3py and FourPhonon, phonon Boltzmann transport with three-phonon scattering and randomly sampled four-phonon processes, after a fit of force constants to given forces (22 atoms, 250 three-phonon q-points): 6.9 min on 16 vCPUs (Intel Xeon).", "Together these used 8.6 vCPU-hours."]}}